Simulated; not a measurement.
{"defect": "Mo in place of Hf", "place": "3.2 Å from the electrode's outer plane at interface 1, in the monoclinic HfO₂", "stack": "monoclinic HfO₂(010) between Mo(110) electrodes with 5.6 more O per nm²", "series": ["Mo in place of the oxide's cation, in a stack of monoclinic HfO₂(010) between Mo(110) electrodes with 5.6 more O per nm², by its depth", "Impurities in place of the oxide's cation at interface 1, in a stack of monoclinic HfO₂(010) between Mo(110) electrodes with 5.6 more O per nm², by the element", "Mo in place of the oxide's cation at the interface, for monoclinic HfO₂ between electrodes, by the electrode"], "model": "The clean cell has 255 atoms and an area of 107 Å², with sides of 10.6 and 10.2 Å. It repeats the electrode and the oxide with no vacuum, so it's a shorted capacitor with two interfaces, whose outer planes of metal are 21.5 Å apart. The electrode is 5 atomic planes of bcc Mo(110). It's strained by +2.5% and −1.0% in the plane, to fit the oxide, which has r²SCAN's lattice. The oxide has 6 O atoms beyond its formula for each interface. From interface 1 to 2, its planes of 8 cations have 14, 16, 16, 16, 16, 16, 16 and 14 O atoms before, between and after them. The learned potential PET-MAD annealed its faces from 2200 K, with springs that kept the electrode whole and the layers from mixing. r²SCAN took the lowest of 3 such stacks, tried 14 local disturbances on it (none of the last round lowered it by over 0.06 eV), and relaxed its atoms and period. It is one model, and a real interface has many structures.", "method": "Plane-wave PAW DFT, with waves that fade out about a cutoff of 510 eV and end at 561, a shifted 2×2×1 k-mesh and 0.2 eV of Gaussian smearing, extrapolated to none. The meta-GGA r²SCAN relaxed all the atoms. The screened hybrid HSE06, the meta-GGA LAK and the GGA PBEsol are single points on its structures. Each functional's last run had a search for lower electronic states, and a free spin unless a note says otherwise. A hybrid gives the oxide the widest gap of these, and is the least suited to the metal. The learned potential PET-MAD relaxed 13 starts at this site. r²SCAN relaxed 2 of the resulting forms. Before r²SCAN's lowest form was chosen, another learned potential relaxed 64 distortions of the best so far, and r²SCAN relaxed 2 of the new forms that it gave. The lattice is the clean stack's. Every formation energy includes r²SCAN's step to a 4×4×1 mesh, which is −0.01 eV. The oxide's band edges are its bulk's in the same functional, lined up by the potential at its inner atoms. The cell is neutral, so any charge on the defect comes from the electrodes, whose Fermi level sets it. Every value is for this cell's 9.4 × 10¹³ defects per cm², with no correction to a lone defect. Inside the oxide that density favours smaller charges, lowers a positive defect's levels and raises a negative one's. No value has vibrations or temperature.", "known_errors": "Against 10 measured barriers for electrons, in stacks with stoichiometric interfaces, HSE06 was 1.34 eV off on average (42% of their size), mostly too low. That failed our check, as it did no better between like cases than predicting no change. Against 8 measured barriers for electrons, in stacks with oxidised interfaces, HSE06 was 0.80 eV off on average (25% of their size), mostly too low. That failed our check, as it did no better between like cases than predicting no change. A defect's shift of the barrier had the measured sign in 9 of 9 cases in HSE06, as a median over sites, though 7 of those medians were under 0.1 eV. No formation energy or size of a shift was checked. Where this model's barriers differ from a real gate's, a defect inside the oxide can take another charge there, and its energy differs by about its charge times that. In r²SCAN, doubling the cell's area (at one k-point) lowered the formation energies of charged defects inside the oxide by 0.07 to 0.21 eV in HfO₂ (four cases, averaging 3.5% of their mean size) and by 0.4 to 0.5 eV in SiO₂ (three, 23%). It moved two in amorphous Al₂O₃ by −0.1 and +0.7 eV, the second of which had rebuilt the small cell's glass, and two at an interface by up to 0.06 eV. A harder search, from other random starts, agreed within 0.02 eV in 22 of 23 sampled cases, and lowered one O vacancy in a glass by 1.4 eV (23%). Both used only PET-MAD. Further starts from another learned potential lowered 5 of 50 cases by over 0.1 eV, by a median of 0.4 eV (19%) and up to 4.8, and the method says whether this case had those. No search annealed, so a lower form can still be missed, above all in a glass.", "conventions": "A formation energy exchanges atoms with bcc Mo and hcp Hf. A solid element has its r²SCAN structure and no spin, and a hybrid's energy for a metal is a doubtful zero. Edges and peaks count from the Fermi level, and the near atoms' places from the defect, with z rising through the oxide from interface 1 to 2. The barrier runs from the Fermi level to the oxide's conduction edge. The bands' shift fades towards a far electrode because the two are shorted. The barrier's shift follows that of the bands back to the nearer interface, and a positive one raises the electrode's effective work function. A peak is one in the density of Kohn–Sham states on the oxide's atoms near the defect, between −5 and +2.8 eV, and isn't a charge transition level. An orbital of both spins that lay wholly on those atoms would count as two states.", "the_site_in_the_clean_stack_in_r²SCAN": [{"atom": "Hf91", "bonds_angstrom": ["O 2.04", "O 2.05", "O 2.08", "O 2.15", "O 2.15", "O 2.15", "O 2.27"], "bader_charge": 2.71}], "formation_energy_eV": {"HSE06": 5.45, "LAK": 5.13, "r²SCAN": 5.53, "PBEsol": 5.54}, "electron_barrier_of_the_clean_interface_eV": {"HSE06": 1.72, "LAK": 1.47, "r²SCAN": 1.32, "PBEsol": 1.06}, "shift_of_that_barrier_eV": {"HSE06": 0.04, "LAK": 0.04, "r²SCAN": 0.03, "PBEsol": 0.0}, "agreement_of_the_functionals": {"formation_energy": "the same sign in all, with a spread of 0.41 eV, or 8% of its mean size", "shift_of_the_barrier": "within 0.02 eV of zero in some, with a spread of 0.04 eV"}, "relaxed_structure": {"r²SCAN": {"bonds_angstrom": {"Mo256": {"O247": 1.98, "O79": 2.03, "O83": 2.08, "O95": 2.08, "O107": 2.09, "O101": 2.14, "O97": 2.23}}, "largest_move_of_a_host_atom_angstrom": {"within 5 Å": 0.09, "beyond": 0.03}, "near_atoms_angstrom": {"Mo256": [0.0, 0.0, 0.0], "O247": [1.34, -0.68, -1.29], "O79": [-1.32, -0.83, -1.3], "O83": [0.13, 1.6, -1.32], "O95": [1.57, 1.14, 0.76], "O107": [-1.07, 1.19, 1.35], "O101": [1.21, -1.35, 1.14], "O97": [-1.42, -1.32, 1.09], "Hf87": [1.67, 2.77, -0.45], "Hf85": [2.42, -2.22, -0.47], "Hf111": [2.62, 0.04, 2.12], "Hf113": [-0.08, -2.18, 2.59], "Hf110": [-2.67, 0.07, 2.11], "Hf84": [-2.68, -2.15, -0.5], "O248": [0.66, -3.28, -1.07], "Mo61": [1.22, -0.68, -3.3], "Mo65": [-1.07, 1.46, -3.15]}}}, "other_minima_without_the_electronic_search": {"r²SCAN": [{"eV_higher": 0.12, "bonded_to": "four O and one Mo"}, {"eV_higher": 0.18, "bonded_to": "six O"}]}, "electrons": {"HSE06": {"oxide_edges_nearest_the_defect_in_the_clean_stack_eV": {"valence": -3.97, "conduction": 1.71}, "those_edges_as_the_layer_of_defects_shifts_them_eV": {"valence": -3.95, "conduction": 1.73}, "peaks_that_it_adds_in_that_gap": [{"eV": -1.82, "state": "filled", "states_on_the_near_atoms": 1.3, "mostly_on": ["Mo256"]}], "bader_electrons_gained_by_the_electrode": 0.0, "bader_charges": {"Mo256": 2.35, "O247": -1.22, "O79": -1.25, "O83": -1.25, "O95": -1.3, "O107": -1.33, "O101": -1.34}, "their_changes_from_the_clean_stack": {"O247": 0.07, "O79": 0.06, "O83": 0.06, "O95": 0.05, "O107": 0.05, "O101": 0.05}, "spin_on_the_near_atoms_muB": 1.89, "shift_of_the_oxide's_bands_eV_by_distance_from_that_interface": {"5 Å": 0.02, "8 Å": 0.02, "11 Å": 0.02, "14 Å": 0.01, "17 Å": 0.01}}, "LAK": {"oxide_edges_nearest_the_defect_in_the_clean_stack_eV": {"valence": -3.34, "conduction": 1.46}, "those_edges_as_the_layer_of_defects_shifts_them_eV": {"valence": -3.33, "conduction": 1.48}, "peaks_that_it_adds_in_that_gap": [{"eV": -1.19, "state": "filled", "states_on_the_near_atoms": 1.3, "mostly_on": ["Mo256"]}, {"eV": 1.42, "state": "empty", "states_on_the_near_atoms": 1.9, "mostly_on": ["Mo256"]}], "bader_electrons_gained_by_the_electrode": 0.01, "bader_charges": {"Mo256": 2.37, "O247": -1.23, "O79": -1.25, "O83": -1.26, "O95": -1.3, "O107": -1.34, "O101": -1.35}, "their_changes_from_the_clean_stack": {"O247": 0.07, "O79": 0.07, "O83": 0.07, "O95": 0.05, "O107": 0.05, "O101": 0.05}, "spin_on_the_near_atoms_muB": 1.86, "shift_of_the_oxide's_bands_eV_by_distance_from_that_interface": {"5 Å": 0.02, "8 Å": 0.02, "11 Å": 0.02, "14 Å": 0.01, "17 Å": 0.01}}, "r²SCAN": {"oxide_edges_nearest_the_defect_in_the_clean_stack_eV": {"valence": -3.27, "conduction": 1.31}, "those_edges_as_the_layer_of_defects_shifts_them_eV": {"valence": -3.26, "conduction": 1.32}, "peaks_that_it_adds_in_that_gap": [{"eV": -1.01, "state": "filled", "states_on_the_near_atoms": 1.3, "mostly_on": ["Mo256"]}], "bader_electrons_gained_by_the_electrode": 0.01, "bader_charges": {"Mo256": 2.31, "O247": -1.2, "O79": -1.22, "O83": -1.23, "O95": -1.28, "O107": -1.31, "O101": -1.32}, "their_changes_from_the_clean_stack": {"O247": 0.07, "O79": 0.07, "O83": 0.07, "O95": 0.05, "O107": 0.05, "O101": 0.05}, "spin_on_the_near_atoms_muB": 1.83, "shift_of_the_oxide's_bands_eV_by_distance_from_that_interface": {"5 Å": 0.01, "8 Å": 0.02, "11 Å": 0.02, "14 Å": 0.01, "17 Å": 0.01}}, "PBEsol": {"oxide_edges_nearest_the_defect_in_the_clean_stack_eV": {"valence": -2.92, "conduction": 1.05}, "those_edges_as_the_layer_of_defects_shifts_them_eV": {"valence": -2.93, "conduction": 1.04}, "peaks_that_it_adds_in_that_gap": [{"eV": -0.51, "state": "filled", "states_on_the_near_atoms": 1.3, "mostly_on": ["Mo256"]}, {"eV": 0.78, "state": "empty", "states_on_the_near_atoms": 2.4, "mostly_on": ["Mo256"]}], "bader_electrons_gained_by_the_electrode": 0.04, "bader_charges": {"Mo256": 2.2, "O247": -1.13, "O79": -1.16, "O83": -1.16, "O95": -1.22, "O107": -1.25, "O101": -1.26}, "their_changes_from_the_clean_stack": {"O247": 0.08, "O79": 0.08, "O83": 0.07, "O95": 0.05, "O107": 0.06, "O101": 0.05}, "spin_on_the_near_atoms_muB": 1.63, "shift_of_the_oxide's_bands_eV_by_distance_from_that_interface": {"5 Å": -0.01, "8 Å": 0.0, "11 Å": 0.0, "14 Å": 0.0, "17 Å": 0.0}}}, "run_times": ["search of the defect's forms with the learned potential PET-MAD (255 atoms): 206 s on 16 vCPUs (AMD EPYC).", "relaxation with r²SCAN, 5 runs (255 atoms): 154 to 1,193 s each on 16 vCPUs (AMD EPYC, Intel Xeon).", "single point with r²SCAN, 4 runs (255 atoms): 282 to 1,182 s each on 32 vCPUs (AMD EPYC, Intel Xeon).", "relaxations with a learned potential, and not DFT (255 atoms): 12 s on one shared H100.", "relaxation with r²SCAN (255 atoms): 1,401 s on 32 vCPUs (Intel Xeon).", "single point with r²SCAN (255 atoms): 38 s on one H200.", "single point with HSE06 (255 atoms): 253 s on one H100.", "single point with HSE06 (255 atoms): 253 s on one H200.", "single point with LAK, 2 runs (255 atoms): 1,455 to 1,753 s each on 32 vCPUs (AMD EPYC, Intel Xeon).", "single point with PBEsol, 2 runs (255 atoms): 464 to 801 s each on 32 vCPUs (AMD EPYC, Intel Xeon)."]}